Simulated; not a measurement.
{"formula": "K6CdTe4", "space_group": "P6_3mc", "property": "dielectric response", "method": {"name": "r²SCAN perturbation theory for the field, and r²SCAN+rVV10 finite displacements for the vibrations, at 0 K", "program": "dft", "known_error": "In our tests against measurements, in r²SCAN, electronic permittivities of main-group and closed-shell compounds were typically 4% too high (65 crystals), and static ones under 20 were 4% off (85, mostly measured at room temperature)."}, "notes": ["The indices and the reflectance, at normal incidence, hold well below the gap and above the vibrations, and the polarisability is by Clausius and Mossotti's relation. A single permittivity is a mean over directions, and the single index and the reflectance follow from the mean electronic permittivity. The principal indices are listed lowest first, and the birefringence is their spread.", "Tensors have x along a and y in the plane of a and b, and a Born tensor is that of the atom at its site's listed position, with a row for each direction of the field. An element's sites are numbered in the structure's order.", "The listed frequencies are harmonic, at Γ and transverse, with each degenerate set given once. Stability away from Γ wasn't calculated.", "The static permittivity is for a cell that keeps its shape, so it leaves out any part from a piezoelectric strain.", "The values leave out spin–orbit coupling.", "The remaining notes are on the crystal's structure and ground state.", "The gap in r²SCAN+rVV10 is typically 20 to 30% too narrow, by our tests.", "With spin–orbit coupling a gap in r²SCAN+rVV10 is usually too narrow, so it needn't be nearer the real one than the gap without."], "caution": "The crystal's structure or ground state is in some doubt; see the notes after the results.", "values": {"static_permittivity": 7.08, "electronic_permittivity": 3.95, "ionic_permittivity": 3.14, "refractive_index": 1.99, "principal_refractive_indices": [1.973, 1.973, 2.013], "birefringence": 0.039, "reflectance_below_the_gap": 0.109, "electronic_polarisability_Å3_per_formula_unit": 51.2, "static_permittivity_tensor": [[6.74, 0, 0], [0, 6.74, 0], [0, 0, 7.76]], "electronic_permittivity_tensor": [[3.89, 0, 0], [0, 3.89, 0], [0, 0, 4.05]], "born_charges_e": [{"site": "K1", "mean": 1.04, "tensor": [[0.96, 0.17, -0.06], [0.17, 1.16, 0.03], [-0.16, 0.09, 1.0]]}, {"site": "K2", "mean": 1.04, "tensor": [[1.17, -0.27, -0.15], [-0.27, 0.86, 0.09], [-0.04, 0.02, 1.1]]}, {"site": "Cd", "mean": 1.72, "tensor": [[1.68, 0, 0], [0, 1.68, 0], [0, 0, 1.8]]}, {"site": "Te1", "mean": -1.95, "tensor": [[-1.69, 0, 0], [0, -1.69, 0], [0, 0, -2.48]]}, {"site": "Te2", "mean": -2.01, "tensor": [[-2.14, 0.12, -0.22], [0.12, -2.0, 0.13], [-0.21, 0.12, -1.87]]}], "infrared_active_frequencies_cm-1": [49, 57, 64, 74, 78, 82, 93, 94, 101, 103, 110, 111, 119, 122, 131, 144, 153], "permittivity_that_each_adds": [0.01, 0.02, 0.03, 0.0, 0.37, 0.0, 0.45, 0.03, 0.14, 0.03, 0.56, 1.01, 0.0, 0.04, 0.07, 0.23, 0.14], "other_optical_frequencies_cm-1": [38, 43, 46, 50, 55, 57, 66, 71, 78, 83, 93, 93, 97, 99, 104, 106, 110, 119, 124, 128, 130, 142, 144, 148, 151], "highest_polar_longitudinal_frequency_cm-1": 166}, "structure": {"cell": {"a": 11.068, "c": 8.156}, "sites": [["K", "6c", 0.1499, 0.8501, 0], ["K", "6c", 0.4788, 0.5212, 0.3098], ["Cd", "2b", "1/3", "2/3", 0.6856], ["Te", "2b", "1/3", "2/3", 0.0381], ["Te", "6c", 0.1906, 0.8094, 0.5815]], "relaxed_in": "r²SCAN+rVV10", "starting_structure": "a calculated one from the Materials Project"}, "ground_state": {"method": "r²SCAN+rVV10", "program": "dft", "energy_above_hull_meV_per_atom": 0, "magnetic_order": "none"}, "notes_on_the_results": {"notes": ["Of the 3.14 that the ions add to the mean permittivity, 1.01 comes from the vibration at 111 cm⁻¹ (kinetic energy 68% K and 32% Te), 0.56 from that at 110 cm⁻¹ (66% K and 31% Te) and 0.45 from that at 93 cm⁻¹ (84% K and 16% Te). The lowest vibration that adds 0.1 or more is at 78 cm⁻¹ (71% K and 29% Te), and adds 0.37. The polar vibrations' mean frequency, weighted by what each adds and taken over inverse squares, is 104 cm⁻¹. That leaves out those under 78 cm⁻¹, which together add only 0.07.", "The lowest optical vibration's kinetic energy is 65% Te and 28% K, and the highest one's 94% K.", "The remaining notes are on the crystal's structure and ground state.", "The ground state's band edges weren't searched for again with spin–orbit coupling, so its gap with that may be too wide."]}, "run_times": {"this_property": ["r²SCAN+rVV10 finite-difference Γ-point phonons with their ground state (22 atoms, 36 k-points): 4.4 min on 16 vCPUs (AMD EPYC).", "r²SCAN DFPT permittivity and Born charges with their ground state (22 atoms, 36 k-points, further k-points of its own for the field's response): 6 s on one H100 GPU.", "Together these used 70 vCPU-minutes and 6 s of an H100."]}}